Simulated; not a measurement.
{"material": "amorphous Si₆₅Y₂₇Al₈ oxynitride with 20% N", "nominal_atomic_percent": {"Al": 3.01, "N": 12.48, "O": 49.91, "Si": 24.44, "Y": 10.15}, "how_its_cells_were_made": "The learned potential PET-MAD-S 1.6 cooled 6 melts of about 101 atoms (starting temperature 4000 to 4200 K) at 88 to 92 K/ps, with its pressure corrected to DFT's, to 45% of their starting temperature, and then to 300 K in a few ps. VASP, in r²SCAN+rVV10 without spin, then relaxed each glass's atoms and volume at 0 K. Springs kept the hot anions from pairing. So fast a quench leaves more disorder than a real glass has, and the composition may really crystallise or unmix.", "cell": "Number 6 of 6. One cell's values scatter about the glass's.", "atoms_in_the_cell": {"Al": 3, "N": 13, "O": 50, "Si": 25, "Y": 10}, "structure": {"method": "A learned potential's quench, last relaxed in r²SCAN+rVV10 by our DFT code.", "cubic_cell_side_angstrom": 10.968, "positions_angstrom": {"Al": [[9.26, 1.98, 7.9], [2.65, 8.94, 4.47], [0.22, 9.21, 2.67]], "N": [[3.3, 7.52, 5.43], [6.25, 9.83, 0.32], [9.46, 10.19, 5.39], [4.53, 0.21, 7.49], [2.21, 5.5, 10.07], [8.61, 0.19, 8.04], [7.46, 5.37, 10.42], [1.21, 9.08, 1.18], [5.6, 0.31, 2.6], [3.92, 3.51, 9.01], [5.49, 8.62, 6.82], [5.12, 4.3, 0.53], [2.6, 4.11, 1.64]], "O": [[8.35, 2.41, 6.38], [5.7, 7.17, 0.45], [0.15, 2.97, 2.26], [8.71, 7.92, 0.53], [10.4, 10.61, 10.76], [4.68, 2.73, 2.79], [6.73, 10.27, 4.92], [3.11, 5.84, 7.6], [4.83, 5.29, 3.01], [9.78, 6.37, 9.59], [0.55, 0.84, 5.1], [2.89, 10.37, 5.37], [2.4, 1.7, 6.7], [0.81, 8.65, 9.52], [0.95, 8.71, 4.18], [10.51, 10.81, 2.87], [5.58, 7.94, 4.15], [9.86, 8.06, 2.9], [8.17, 4.05, 4.08], [8.04, 6.29, 2.43], [6.6, 2.8, 9.96], [9.15, 8.49, 7.28], [5.02, 8.96, 9.25], [8.74, 3.33, 0.81], [7.91, 7.7, 4.98], [0.3, 5.42, 0.97], [6.7, 2.01, 4.55], [4.48, 1.39, 5.05], [1.65, 5.5, 5.48], [3.27, 9.09, 2.84], [8.15, 0.24, 1.22], [1.02, 2.67, 10.77], [7.45, 9.02, 2.69], [3.71, 8.84, 0.4], [0.26, 10.05, 7.44], [0.44, 3.28, 5.37], [4.97, 5.93, 9.34], [9.24, 1.66, 3.96], [5.8, 6.15, 5.99], [2.12, 1.35, 1.86], [2.08, 10.86, 10.29], [10.22, 5.62, 4.72], [4.28, 1.64, 10.72], [9.04, 3.2, 9.21], [2.83, 9.14, 7.9], [10.78, 4.93, 7.33], [7.57, 7.91, 9.39], [2.6, 6.73, 1.61], [0.05, 1.98, 7.64], [1.05, 7.56, 6.98]], "Si": [[0.89, 9.83, 10.66], [10.16, 0.34, 4.39], [9.58, 10.07, 7.07], [4.28, 4.14, 2.04], [6.94, 8.84, 4.33], [8.42, 6.8, 10.24], [1.25, 8.87, 7.98], [3.51, 5.17, 9.04], [8.5, 7.78, 2.12], [2.67, 8.31, 1.54], [4.43, 9.48, 7.85], [1.56, 2.78, 1.41], [3.55, 0.61, 6.13], [5.78, 5.69, 10.74], [1.94, 5.48, 0.77], [0.21, 4.83, 5.79], [4.93, 7.53, 5.66], [2.34, 6.59, 6.42], [4.97, 3.04, 10.26], [5.24, 8.62, 10.8], [6.77, 10.53, 1.73], [5.36, 1.57, 3.67], [7.95, 3.66, 10.39], [8.19, 2.61, 4.76], [0.84, 1.96, 6.2]], "Y": [[8.29, 9.96, 10.14], [3.69, 0.13, 1.2], [7.23, 7.34, 7.33], [9.87, 4.73, 2.54], [10.19, 7.86, 5.27], [0.1, 4.73, 9.5], [6.6, 5.66, 3.99], [6.66, 0.56, 6.54], [2.52, 1.72, 9.17], [10.0, 1.38, 1.23]]}}, "density": {"method": "The volume that VASP's r²SCAN+rVV10 gave after the learned potential's quench.", "known_error": "It was 4% from the measured density (root mean square) in 45 oxide glasses and dense films.", "g_per_cm3": 3.34}, "thermal_conductivity": {"method": "Calculated by the harmonic theory of Allen and Feldman, in r²SCAN+rVV10 without spin, by our plane-wave PAW DFT code. That relaxed the cell's atoms again at its volume, to 0.003 eV/Å, and found its force constants by perturbation theory, at 500 eV and Γ. They were interpolated to 4×4×4 wavevectors, with the long-ranged forces of the Born charges. A mode's diffusivity sums its couplings to the others by the heat flux, and we gave that sum's delta function a Gaussian's standard deviation of 1.4 meV, which is four spacings of the lower half of the modes. The modes have Bose–Einstein statistics, and the structure is frozen at every temperature. Anharmonicity, the long free paths of sound waves, any electrons' heat and a film's interfaces are left out.", "known_error": "It usually reads low, and it failed its check on films. For about 55 bulk oxide glasses at room temperature, it gave a median 0.8 of the measured value, and 0.65 to 1.1 for eight in ten. About a quarter of those were measured as diffusivities, which we multiplied by our own heat capacities. For 19 oxide and nitride films the median was 0.8 too, but that range was 0.5 to 1.6, and it predicted the changes between one laboratory's films no better than assuming none. In–Zn and In–Ga–Zn oxides read 0.45 to 0.75, and no oxide of Hf or Zr could be checked. Other temperatures are nearly unchecked, and the cold values can be much lower still, as Si₃N₄'s was at 100 K.", "at_300_k_w_per_m_k": 0.855, "along_x_y_and_z_at_300_k_w_per_m_k": [0.934, 0.798, 0.832], "by_temperature_w_per_m_k": {"100 K": 0.423, "150 K": 0.59, "200 K": 0.707, "250 K": 0.792, "300 K": 0.855, "400 K": 0.939, "500 K": 0.991, "600 K": 1.02}}, "dielectric_response": {"method": "Perturbation theory in r²SCAN+rVV10 by our DFT code, on a shifted 2×2×2 mesh, with the ions' part from the harmonic modes at Γ. One soft mode can dominate that part in a cell.", "known_error": "These weren't themselves checked against measurements. In 356 oxide cells both constants were a median 2% above those of a method in VASP, whose static constant erred by about 25% against measured oxides. That one was 1.6 to 1.8 times too high for five of nine films with much La or Zr, and only 0.4 to 0.6 of the four highest measured constants, those of Nb₂O₅, SrTa₂O₆, LaLuO₃ and a bismuth borate.", "electronic_dielectric_constant": 3.05, "static_dielectric_constant": 8.81, "mean_born_charges_e": {"Al": 2.74, "N": -2.23, "O": -1.92, "Si": 3.22, "Y": 3.63}}, "run_times": ["r²SCAN+rVV10 relaxation, perturbation theory with a field and Allen–Feldman sums in our DFT code (101 atoms): 405 s on 16 vCPUs (AMD EPYC)."]}